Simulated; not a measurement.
{"formula": "BaGeSi3O9", "space_group": "P-6c2", "property": "Seebeck coefficient against doping and temperature", "of": {"carriers": "electrons"}, "method": {"name": "Boltzmann equation at a constant relaxation time, on HSE06's bands with spin–orbit coupling, as our own script fitted them to its levels and r²SCAN's", "program": "The DFT code and BoltzTraP2 26.3.1", "known_error": "In our only tests with gaps over 1 eV in r²SCAN, on three oxides and TiCoSb, whose gaps reach 2.2 eV, it fell short of all 14 measured coefficients, typically by a third. Our checks add no k-points between the lines that a note describes, so a value can occasionally be off by several times what they show, above all where many bands cross near an edge, as in a supercell."}, "notes": ["Each mass is that of one parabolic band with as many electrons and the same conductivity or Seebeck coefficient.", "The values without an axis are for grains of all orientations side by side.", "While one sign of carrier conducts, the coefficient depends on how the relaxation time changes with energy, and not on its length. The second set of values has scattering in proportion to the density of states, which in doped crystals missed measurements by more, nearly always falling short, and sometimes had the wrong sign.", "The highest power factor is sought among the dopings of 10¹⁷ to 10²¹ per cm³ that give the coefficient the carriers' own sign, and leave the Fermi level within 0.5 eV of the gap.", "Doping only moves the Fermi level in the static crystal's bands, which is crude at 10²¹ per cm³. Phonon drag and polarons are left out, and whether the crystal can be so doped or so heated isn't calculated.", "The remaining notes are on the crystal's structure and ground state.", "The gap in r²SCAN is typically 20 to 30% too narrow, by our tests."], "caution": "Some of these results are doubtful; see the notes after them.", "structure": {"cell": {"a": 6.599, "c": 9.572}, "sites": [["Ba", "2a", 0, 0, 0], ["Ge", "2c", "1/3", "2/3", 0], ["Si", "6k", 0.4529, 0.039, 0.25], ["O", "6k", 0.4075, 0.2635, 0.25], ["O", "12l", 0.1013, 0.4281, 0.1097]], "relaxed_in": "r²SCAN", "starting_structure": "a calculated one from the Materials Cloud three-dimensional crystals database, as copied in the data set Massive Atomic Diversity"}, "values": {"net_doping_per_cm3": [1e+18, 1e+19, 1e+20, 1e+21], "seebeck_coefficient_microvolt_per_K": {"300 K": [-413, -221, -74, null], "600 K": [-504, -308, -132, null], "900 K": [-559, -362, -177, null]}, "seebeck_coefficient_with_scattering_by_density_of_states_microvolt_per_K": {"300 K": [-367, -179, -46, null], "600 K": [-454, -259, -91, null], "900 K": [-505, -308, -127, null]}, "seebeck_coefficient_by_axis_microvolt_per_K": {"a": {"300 K": [-411, -220, -72, null], "600 K": [-501, -305, -129, null], "900 K": [-553, -356, -170, null]}, "c": {"300 K": [-414, -223, -76, null], "600 K": [-508, -312, -137, null], "900 K": [-566, -369, -185, null]}}, "conductivity_over_relaxation_time_1e18_per_ohm_m_s": {"300 K": [0.052, 0.52, 4.9, null], "600 K": [0.05, 0.5, 4.8, null], "900 K": [0.048, 0.48, 4.6, null]}, "conductivity_over_relaxation_time_by_axis_1e18_per_ohm_m_s": {"a": {"300 K": [0.046, 0.45, 4.2, null], "600 K": [0.043, 0.43, 4.0, null], "900 K": [0.04, 0.4, 3.8, null]}, "c": {"300 K": [0.066, 0.66, 6.4, null], "600 K": [0.065, 0.64, 6.3, null], "900 K": [0.063, 0.63, 6.2, null]}}, "fermi_level_above_the_conduction_band_bottom_eV": {"300 K": [-0.06, 0.01, 0.14, null], "600 K": [-0.17, -0.05, 0.12, null], "900 K": [-0.31, -0.13, 0.09, null]}, "conductivity_mass_in_electron_masses": {"300 K": [0.54, 0.54, 0.57, null], "600 K": [0.56, 0.56, 0.59, null], "900 K": [0.59, 0.59, 0.61, null]}, "seebeck_mass_in_electron_masses": {"300 K": [0.53, 0.53, 0.55, null], "600 K": [0.54, 0.54, 0.55, null], "900 K": [0.55, 0.55, 0.56, null]}, "highest_power_factor_over_relaxation_time_1e10_W_per_m_K2_s": {"300 K": 3.1, "600 K": 8.4, "900 K": 15}, "doping_at_that_power_factor_per_cm3": {"300 K": 4e+19, "600 K": 1e+20, "900 K": 2e+20}, "seebeck_coefficient_at_that_power_factor_microvolt_per_K": {"300 K": -130, "600 K": -135, "900 K": -135}, "gap_of_these_bands_eV": 6.0}, "ground_state": {"method": "r²SCAN", "program": "dft", "energy_above_hull_meV_per_atom": 0, "magnetic_order": "none"}, "notes_on_the_results": {"notes": ["The bands are r²SCAN's, corrected by a fit to HSE06's own levels at 36 k-points. Near the edges the fit misses a point that is left out of it by about 1 meV, on average.", "The bands have a gap of 6.00 eV, against a gap of 4.84 eV in r²SCAN with spin–orbit coupling.", "Within 0.3 eV of their bottom, the conduction bands have minima at Γ (one valley).", "The sums count the calculated bands' states within 1.2 eV of the band edges, with BoltzTraP2's limit on the Fermi function's argument (fd._FD_XMAX) set to 60. For the second set, our script finds the mean squared velocity at each energy in bins of 0.005 meV, on up to eight randomly shifted k-meshes.", "BoltzTraP2 interpolated the bands from 207 k-points that symmetry leaves distinct, and misses further points near the edges by about 1 meV. The crystal's lattice planes lie up to 9.6 Å apart, so each k-point near a band edge was put on a line of 16 across the zone, at right angles to those planes. As a check, the sums were repeated with lines of half as many, and with a Fourier series that is smoother from one line to the next, each time with other random shifts. That changes the given tables of Seebeck coefficients and conductivities by 3% or less, with a coefficient's size taken as at least 86 μV/K and at most 500.", "A null Seebeck coefficient at one doping is where the Fermi level would lie over 0.5 eV beyond the gap, which wasn't calculated."]}, "run_times": {"this_property": ["r²SCAN+SOC single point with band energies, 7 runs (28 atoms, 48 k-points): from 25 s (bands at 6 k-points) to 6.5 min (bands at 63 k-points) on 16 vCPUs, summing to 17 min.", "Gaussian-process model of a hybrid's correction to the bands, 3 runs: 2 to 3 s each on 4 vCPUs (AMD EPYC), summing to 7 s.", "HSE06+SOC single point with band energies, 5 runs (28 atoms, 18 k-points, bands at 6 k-points, light settings): 2.7 to 4.4 min each on 32 vCPUs (AMD EPYC), summing to 17 min.", "BoltzTraP2, band interpolation and Boltzmann transport, 3 runs (28 atoms, 24 bands): from 43 s to 45 s (both of those: 207 irreducible k-points) on 4 vCPUs (AMD EPYC), summing to 2.2 min.", "BoltzTraP2, band interpolation and search for valleys (28 atoms, 24 bands, 87 irreducible k-points): 4 s on 4 vCPUs (AMD EPYC).", "Together these used 14 vCPU-hours."]}}